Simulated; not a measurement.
{"series": "The resistivity of foreign atoms on the Al site 4d of Al3Ti", "what_changes": "the foreign element", "about": "These values are gathered from the members' own records, and the series may have further members that aren't given here. A pair of members is compared in the methods that have both. The methods disagree on it if two put it in opposite orders, each by more than any stated margin, and it's otherwise too close to tell if one is within that margin. Signs are counted likewise. A percentage is null where the mean size is within the margin. Agreement between methods doesn't show that they're right.", "quantities": [{"quantity": "the added resistivity in the dilute limit, in µΩ·cm per at.%, as a mean over directions", "methods_and_checks": ["The cold residual resistivity of a lone relaxed defect, by plane-wave PAW DFT, with no spin–orbit coupling. This method passed its lab check on elemental metals. The main method differed from the measured residual resistivities of 67 solutes and vacancies, in 12 elemental metals, by 30% on average, where our limit for passing is 35%. The 6 vacancies were off by a factor of 1.6 on average (5 too high), and the 12 solutes in cobalt by a factor of 1.6 on average (11 too low). The worst was a magnetic solute, too low by a factor of 4.9 in r²SCAN, but within a quarter in three other functionals. The main method differed from 6 less certain values, among them Ru's only two, by a factor of 2.3 on average. We found no measurement for Rh, Ir or a compound."], "members": [{"member": "H bound to a vacancy on the Al site 4d", "r²SCAN": 16.8, "PBEsol": 16.5, "RPBE": 16.8, "LAK": 16.5}, {"member": "C bound to a vacancy on the Al site 4d", "r²SCAN": 24.8, "PBEsol": 24.4, "RPBE": 25.0, "LAK": 24.8}, {"member": "N bound to a vacancy on the Al site 4d", "r²SCAN": 25.0, "PBEsol": 24.5, "RPBE": 25.2, "LAK": 25.0}, {"member": "O in a hole 2.2 Å from a vacancy on the Al site 4d", "r²SCAN": 26.3, "PBEsol": 25.4, "RPBE": 26.4, "LAK": 26.5}, {"member": "F bound to a vacancy on the Al site 4d", "r²SCAN": 23.3, "PBEsol": 24.0, "RPBE": 24.1, "LAK": 23.4}, {"member": "Mg", "r²SCAN": 2.94, "PBEsol": 2.97, "RPBE": 3.01, "LAK": 2.92}, {"member": "Si", "r²SCAN": 1.3, "PBEsol": 1.33, "RPBE": 1.34, "LAK": 1.31}, {"member": "Cl", "r²SCAN": 13.7, "PBEsol": 13.0, "RPBE": 13.9, "LAK": 14.3}, {"member": "Co", "note": "It has a moment only in r²SCAN and RPBE, and r²SCAN tends to overstate metals' moments.", "r²SCAN": 24.5, "PBEsol": 38.3, "RPBE": 30.7}, {"member": "Ni", "r²SCAN": 17.6, "PBEsol": 17.4, "RPBE": 17.3, "LAK": 17.5}, {"member": "Cu", "r²SCAN": 5.82, "PBEsol": 5.8, "RPBE": 5.78, "LAK": 5.71}, {"member": "Ru", "r²SCAN": 45.9, "PBEsol": 46.1, "RPBE": 46.4, "LAK": 45.6}, {"member": "W", "r²SCAN": 44.3, "PBEsol": 45.6, "RPBE": 45.4, "LAK": 43.3}], "agreement": {"margin": 0.1, "PBEsol against r²SCAN": {"on_each_member's_sign": {"agree": 13, "disagree": 0}, "on_each_pair's_order": {"agree": 74, "disagree": 3, "too_close_to_tell": 1}, "mean_difference": 1.0, "mean_absolute_difference_as_percent_of_the_mean_size": 7.0, "mean_absolute_difference_in_changes_between_members_as_percent_of_their_mean_size": 17.2}, "RPBE against r²SCAN": {"on_each_member's_sign": {"agree": 13, "disagree": 0}, "on_each_pair's_order": {"agree": 75, "disagree": 3}, "mean_difference": 0.698, "mean_absolute_difference_as_percent_of_the_mean_size": 3.6, "mean_absolute_difference_in_changes_between_members_as_percent_of_their_mean_size": 8.1}, "LAK against r²SCAN": {"on_each_member's_sign": {"agree": 12, "disagree": 0}, "on_each_pair's_order": {"agree": 66, "disagree": 0}, "mean_difference": -0.0767, "mean_absolute_difference_as_percent_of_the_mean_size": 1.1, "mean_absolute_difference_in_changes_between_members_as_percent_of_their_mean_size": 2.4}}}]}